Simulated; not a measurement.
{"formula": "RbPTeO5", "space_group": "P-1", "property": "electric field gradients and quadrupole couplings", "method": {"name": "r²SCAN", "program": "dft", "known_error": "In our tests on 74 crystals, 83 quadrupole couplings of various elements lay typically 10% from the measured ones, and within 25% four times in five, though small ones can be far off."}, "notes": ["The gradients are for atoms at rest. Vzz is the tensor's principal value of largest size. A coupling is the size of eQVzz/h, for the isotope's tabulated quadrupole moment Q (Stone, IAEA, INDC(NDS)-0833, 2021). A site's number counts its element's sites in the structure's order.", "Spin–orbit coupling is left out, which can move the gradients at and beside Te. In our tests it moved some heavy elements' by next to nothing, and Bi's in Bi₂Se₃ by over half.", "The remaining notes are on the crystal's structure and ground state.", "The gap in r²SCAN is typically 20 to 30% too narrow, by our tests."], "structure": {"cell": {"a": 6.575, "b": 6.845, "c": 7.476, "alpha": 115.11, "beta": 101.68, "gamma": 106.92}, "sites": [["Rb", "2i", 0.146, 0.3024, 0.3415], ["P", "2i", 0.1474, 0.3365, 0.8289], ["Te", "2i", 0.4327, 0.8421, 0.2474], ["O", "2i", 0.0933, 0.8182, 0.1938], ["O", "2i", 0.1527, 0.5082, 0.7549], ["O", "2i", 0.2348, 0.15, 0.7089], ["O", "2i", 0.3013, 0.4742, 0.0744], ["O", "2i", 0.4409, 0.7989, 0.4816]], "relaxed_in": "r²SCAN", "starting_structure": "a guess, made by putting other elements into another crystal's structure, and relaxing or resizing it with learned potentials"}, "values": {"sites": {"Rb": {"Vzz_1e21_V_per_m2": -5.59, "asymmetry": 0.69, "Vzz_axis": "at 38° to its shortest bond (to O)", "isotope": "87Rb", "quadrupole_coupling_size_MHz": 18.0, "highest_NQR_line_MHz": 9.71}, "P": {"Vzz_1e21_V_per_m2": -3.98, "asymmetry": 0.25}, "Te": {"Vzz_1e21_V_per_m2": -60.4, "asymmetry": 0.23}, "O1": {"Vzz_1e21_V_per_m2": 11.2, "asymmetry": 0.35, "isotope": "17O", "quadrupole_coupling_size_MHz": 6.92, "highest_NQR_line_MHz": 2.03}, "O2": {"Vzz_1e21_V_per_m2": 7.59, "asymmetry": 0.08, "isotope": "17O", "quadrupole_coupling_size_MHz": 4.7, "highest_NQR_line_MHz": 1.41}, "O3": {"Vzz_1e21_V_per_m2": 10.7, "asymmetry": 0.38, "isotope": "17O", "quadrupole_coupling_size_MHz": 6.64, "highest_NQR_line_MHz": 1.94}, "O4": {"Vzz_1e21_V_per_m2": 10.4, "asymmetry": 0.69, "isotope": "17O", "quadrupole_coupling_size_MHz": 6.44, "highest_NQR_line_MHz": 1.79}, "O5": {"Vzz_1e21_V_per_m2": 12.3, "asymmetry": 0.43, "isotope": "17O", "quadrupole_coupling_size_MHz": 7.6, "highest_NQR_line_MHz": 2.2}}}, "ground_state": {"method": "r²SCAN", "program": "dft", "energy_above_hull_meV_per_atom": 0, "magnetic_order": "none"}, "run_times": {"this_property": ["r²SCAN single point with electric field gradients (16 atoms, 150 k-points): 9 s on 16 vCPUs (AMD EPYC)."]}}